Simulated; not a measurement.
{"formula": "ScAsS3", "space_group": "Pnma", "property": "point defect", "of": {"defect": "S on As's site"}, "method": {"name": "HSE06 supercell at one k-point, with the atoms held where r²SCAN+rVV10 left them after a search in PBEsol, and corrected for its size", "program": "VASP 6.6.1, with our DFT code for the band gap and the permittivities, and pydefect 0.10.1 for the correction", "known_error": "This sort of defect wasn't checked systematically, but donors' levels deeper than 0.1 eV were 0.3 eV from measured ones on average, and anion vacancies' 0.5 eV; it binds localised holes less deeply than our study in r²SCAN, by up to 2 eV in the widest gaps."}, "notes": ["Charges from +1 to −1 were calculated, in a supercell of 60 atoms whose images lie 9.5 Å apart. There, at one mean-value k-point, away from Γ, VASP relaxed twelve defect structures with PBEsol, and then, with r²SCAN+rVV10, the best at each charge that the defect held. A relaxation stops, often at its first step in the second functional, once it is predicted to gain under 4 meV more in the first or 8 meV in the second, and that gain is counted. One that runs out of steps may have up to 50 meV left. The size correction (after Kumagai and Oba) uses a static permittivity of 14 to 21 by axis.", "Only the nearest neighbours are listed, so longer bonds may be left out."], "caution": "The crystal's structure or ground state is in some doubt; see the notes after the results.", "structure": {"cell": {"a": 9.532, "b": 3.614, "c": 12.889}, "sites": [["Sc", "4c", 0.1503, 0.25, 0.0364], ["As", "4c", 0.0607, 0.25, 0.639], ["S", "4c", 0.1624, 0.25, 0.478], ["S", "4c", 0.304, 0.25, 0.2062], ["S", "4c", 0.4926, 0.25, 0.6183]], "relaxed_in": "r²SCAN+rVV10", "starting_structure": "a calculated one from the Alexandria database"}, "values": {"host_band_gap_eV": 1.59, "stable_charges": [1, -1], "further_charges_may_be_stable": true, "transition_levels": [{"charges": "+1/-1", "above_valence_band_eV": 0.64, "below_conduction_band_eV": 0.95}]}, "ground_state": {"method": "r²SCAN+rVV10", "program": "our DFT code", "energy_above_hull_meV_per_atom": 48, "magnetic_order": "none"}, "notes_on_the_results": {"notes": ["VASP then ran HSE06 on four of the defect's structures and on the perfect cell, with the atoms held. Those are the states that were stable in r²SCAN or might become so, and the hybrid hasn't tested any other charge. The valence-band top is the perfect cell's highest level, moved by r²SCAN's step from its k-point to the true top, and the gap of 1.6 eV is HSE06's by our DFT code.", "As the Fermi level rises through the gap, the defect's charge goes from +1 to −1. (+1/−1) lies 0.64 eV above the valence-band top and 0.95 eV below the conduction-band bottom. It takes more than one electron at once, but there the charge 0 lies 0.05 eV higher, so near that a negative U isn't shown.", "Counting from the valence-band top, the study from r²SCAN+rVV10's energies, in the same gap, has (+1/0) at 0.57 eV; (0/−1) at 0.71 eV. That study's energy at a charge of 0 isn't plain r²SCAN's, whose self-interaction tends to spread a carrier. The trapped hole's energy is taken from its orbital, as calculated in the same structure without that carrier.", "At a charge of +1, it has 3 S at 2.01 to 2.17 Å, where As had 3 S at 2.29 to 2.38 Å. At a charge of −1, it has 2 S at 2.03 to 2.09 Å, where As had 3 S at 2.29 to 2.38 Å (of which 1 S is now 3.16 Å away), and lies 0.5 Å off the site.", "With self-interaction taken out, the study in r²SCAN traps a hole 0.71 eV from the valence-band top, at a charge of 0. Methods can differ by half an eV or more on such a carrier, even on one structure.", "The remaining notes are on the crystal's structure and ground state.", "At its size, the gap in r²SCAN+rVV10 is typically 20 to 40% too narrow, by our tests, and can be under half the real one."]}, "run_times": {"this_property": ["Our DFT code, r²SCAN single point, 2 runs (20 atoms): 14 s (20 k-points) and 29 s (84 k-points) on 4 vCPUs (AMD EPYC).", "Our DFT code, r²SCAN single point with band energies (20 atoms, 20 k-points, bands at 66 k-points): 11 s on 16 vCPUs (AMD EPYC).", "Our DFT code, r²SCAN single point with band energies, 5 runs (20 atoms): from 13 s (20 k-points, bands at 5 k-points) to 19 s (20 k-points, bands at 14 k-points) on 4 vCPUs (AMD EPYC), summing to 83 s.", "Our DFT code, HSE06 single point with band energies (20 atoms, 48 k-points, bands at 2 k-points): 2.0 min on 32 vCPUs (AMD EPYC).", "Our DFT code, r²SCAN DFPT Γ-point phonons, permittivity and Born charges with their ground state (20 atoms, 60 k-points, further k-points of its own for the field's response): 2.6 min on 16 vCPUs (AMD EPYC).", "pydefect, finite-size charge corrections, 18 runs: 2 to 3 s each on 4 vCPUs, summing to 45 s.", "Its runs, timed or not, include those on the perfect crystal, and the semilocal search for the defect's structures."]}}